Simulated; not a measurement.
{"formula": "MnAg7", "space_group": "Fm-3m", "property": "magnetic moments under pressure", "method": {"name": "r²SCAN, from cells of slightly less and more volume with the shape and atoms relaxed, at 0 K", "program": "dft", "known_error": "In our tests of r²SCAN on three strongly magnetic metals, the net moment's fall with pressure was within 12% of the measured one in two of them, but three times too small in YFe₂, and in 29 crystals whose d ln m/d ln V was 1 or more, another meta-GGA found no magnetic order in half, and typically differed by a factor of two in the rest."}, "notes": ["The remaining notes are on the crystal's structure and ground state.", "r²SCAN can give a metal moments that are too large, or that the real one lacks, and can choose the wrong order."], "caution": "The crystal's structure or ground state is in some doubt; see the notes after the results.", "values": {"log_moment_slope_with_log_volume": 0.24, "hydrostatic_bulk_modulus_GPa": 101}, "structure": {"cell": {"a": 8.191}, "sites": [["Mn", "4a", 0, 0, 0], ["Ag", "4b", 0.5, 0.5, 0.5], ["Ag", "24d", 0, 0.25, 0.25]], "relaxed_in": "r²SCAN", "starting_structure": "a calculated one from the Alexandria database"}, "ground_state": {"method": "r²SCAN", "program": "dft", "energy_above_hull_meV_per_atom": 42, "magnetic_order": "antiferromagnetic"}, "notes_on_the_results": {"notes": ["With 2% less and more volume (steps of 0.02 in ln V), and the shape and atoms relaxed, in the same magnetic order, the pressure changes by +2.14 and −1.91 GPa, which is a bulk modulus of 101 GPa.", "The integral of the spin density's size, which is 0.61 μB per atom, changes by −0.48% when squeezed and by +0.47% when stretched, so d ln m/d ln V is 0.24.", "The remaining notes are on the crystal's structure and ground state.", "In its magnetic order, a distortion strains the crystal by up to 0.4%, which is averaged out in the structure that is given."]}, "run_times": {"this_property": ["r²SCAN relaxation in a fixed cell, 5 runs (16 atoms, 360 k-points, spin-polarised, 1 step): 41 to 75 s each on 16 vCPUs (Intel Xeon), summing to 4.8 min."]}}